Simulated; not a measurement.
{"formula": "CsCaCuF6", "space_group": "Imma", "property": "orbital make-up of the electronic states", "method": {"name": "r²SCAN, with Löwdin's projections of the states", "program": "our DFT code", "known_error": "In our tests on 61 crystals, our DFT code and VASP agreed within 0.05 eV on a centre and 1 point on a share nine times in ten, but another choice of orbitals often changes a share by 10 to 60% of itself, and typically moves a centre by 0.1 eV, or by 0.3 for an early metal's d and 0.7 for a metal's p."}, "notes": ["Our DFT code projects the states on free atoms' orbitals, made orthogonal by Löwdin's method, and our own script averages over energy, so counts and shares are approximate.", "A shell's centre is the mean energy of the middle 80% of its filled states, over all its element's atoms, and its marks are the means around their 10% and 90% points. Its count includes its share of the bonds, so a formally empty shell has one too.", "What a shell has below the lowest energy that is counted, as in the 2s bands of N, O and F, is left out, so its count can be short.", "Energies are from the valence-band top, and states are counted down to −12 eV, or −17 for Cs 5p. A shell may have gaps between its marks, so its centre is a mean and needn't be a level. Weight in a distant band can pull a mark far out, and the centre too.", "The shares of the highest filled and the lowest empty state are means over any states that are degenerate with them. Those within 0.3 eV can differ, since a flatter band nearby can outweigh that state.", "The rest of the states lies in shells that aren't named, such as most elements' outer s, or in no orbital, as between the atoms. Most metals' empty p shells aren't projected on, so their neighbours' counts and shares take in part of that weight.", "The empty d shell of Ca is projected on for the shares, and not for the counts.", "The empty d shell of Cs isn't projected on, so the other atoms' shares take in part of that weight.", "The d shell of Ca is wide enough to take in part of the neighbours' states, so its weight in the filled states can be too high.", "These states are calculated without spin–orbit coupling, which would split Cs 5p.", "The remaining notes are on the crystal's structure and ground state.", "r²SCAN can choose the wrong magnetic order, or give one to a crystal that really has none."], "caution": "The crystal's structure or ground state is in some doubt; see the notes after the results.", "structure": {"cell": {"a": 7.486, "b": 7.795, "c": 10.149}, "sites": [["Cs", "4e", 0, 0.25, 0.6026], ["Ca", "4a", 0, 0, 0], ["Cu", "4c", 0.25, 0.25, 0.25], ["F", "4e", 0, 0.25, 0.2358], ["F", "4e", 0, 0.25, 0.8996], ["F", "16j", 0.2517, 0.0799, 0.1191]], "relaxed_in": "r²SCAN", "starting_structure": "a calculated one from the Alexandria database"}, "values": {"filled_shells": {"Cs 5p": {"electrons_per_atom": 6.0, "centre_eV": -4.55, "lower_mark_eV": -4.9, "upper_mark_eV": -3.5}, "Cu 3d": {"electrons_per_atom": 8.7, "centre_eV": -3.27, "lower_mark_eV": -5.4, "upper_mark_eV": -0.9}, "F 2p": {"electrons_per_atom": 5.7, "centre_eV": -1.76, "lower_mark_eV": -4.3, "upper_mark_eV": -0.7}}, "shares_within_0.3_eV_of_the_valence_band_top_percent": {"F 2p": 70, "Cu 3d": 27, "Ca 3d": 1, "the rest": 2}, "shares_within_0.3_eV_of_the_conduction_band_bottom_percent": {"Cu 3d": 59, "F 2p": 37, "the rest": 3}, "shares_of_the_highest_filled_state_percent": {"F 2p": 71, "Cu 3d": 27, "the rest": 2}, "shares_of_the_lowest_empty_state_percent": {"Cu 3d": 62, "F 2p": 34, "the rest": 4}}, "ground_state": {"method": "r²SCAN", "program": "our DFT code", "energy_above_hull_meV_per_atom": 5, "magnetic_order": "antiferromagnetic"}, "notes_on_the_results": {"notes": ["The highest energy at which Cs 5p holds most of the states is −4.41 eV, with no empty range between that and the next filled states.", "The remaining notes are on the crystal's structure and ground state.", "Without a U, the gap in r²SCAN of a compound with moments on an open d shell can be several times too narrow."]}, "run_times": {"this_property": ["Our DFT code, r²SCAN single point with density of states, 2 runs (18 atoms, 5×5×5 k-mesh, 11×11×11 k-mesh for the density of states, spin-polarised): 3.4 to 4.4 min each on 16 vCPUs (Intel Xeon).", "Of these, the runs added for the analysis of the shells (methods run: r²SCAN) used 70 vCPU-minutes.", "Of these, the runs added for the analysis of the band edges (methods run: r²SCAN) used 54 vCPU-minutes.", "A calculation may also rest on runs that weren't added for it."]}}